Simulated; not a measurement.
{"formula": "Ca3Pd2Au", "space_group": "Cmmm", "property": "Mössbauer parameters", "of": {"nucleus": "197Au"}, "method": {"name": "r²SCAN", "program": "dft", "known_error": "Those of linear gold(I) were 11 to 38% too small, and those of square-planar gold(III) up to 1.9 mm/s off, most of all where the measured one is near zero."}, "notes": ["Spin–orbit coupling is left out, which can move the gradients at and beside Au. In our tests it moved some heavy elements' by next to nothing, and Bi's in Bi₂Se₃ by over half.", "The line was fitted to shifts from −1.47 to +2.45 mm/s, so one outside that range may be further off."], "caution": "Some of these results are doubtful; see the notes after them.", "structure": {"cell": {"a": 5.014, "b": 14.973, "c": 3.55}, "sites": [["Ca", "2a", 0, 0, 0], ["Ca", "4i", 0, 0.3299, 0], ["Pd", "4j", 0, 0.1666, 0.5], ["Au", "2c", 0.5, 0, 0.5]], "relaxed_in": "r²SCAN", "starting_structure": "a calculated one from the Alexandria database"}, "values": {"sites": {"Au": {"isomer_shift_mm_per_s": null, "quadrupole_splitting_mm_per_s": 0.07}}}, "ground_state": {"method": "r²SCAN", "program": "dft", "energy_above_hull_meV_per_atom": 23, "magnetic_order": "none"}, "notes_on_the_results": {"notes": ["The parameters are for atoms at rest. Velocities are for the γ ray of 77.3 keV. The splitting has the sign of eQVzz, for the ground level's tabulated quadrupole moment Q of +547 mb (Stone, IAEA, INDC(NDS)-0833, 2021).", "At Au the isomer shift comes out as +6.99 mm/s.", "At Au, a coarser mesh of k-points changes the quadrupole splitting by 0.03 mm/s.", "So its gradient, in 10²¹ V/m², isn't given as a value: Vzz = +0.69 along a and η = 0.39.", "By Löwdin's projections in the DFT code, Au's d orbitals hold 9.70 electrons, and dxy + dx²−y² − (dxz + dyz)/2 − dz² is 0.00, with z along the axis of Vzz. These counts move charge from anions to cations, so they compare only between sites with like neighbours, and to about 0.03 electron. A positive imbalance makes Vzz more positive, but uneven p orbitals, which aren't counted, often outweigh it.", "The isomer shift is against a source in Pt, from the density at the nucleus by a straight line that is fitted to the measured shifts of 12 sites. It misses those by nearly a fifth of their range, so the shift isn't given as a value."]}, "run_times": {"this_property": ["r²SCAN single point with electric field gradients (6 atoms, 2,880 k-points): 1.9 min on 4 vCPUs (Intel Xeon).", "r²SCAN single point with electric field gradients on a coarser k-mesh as a check (6 atoms, 1,404 k-points): 32 s on 4 vCPUs (Intel Xeon).", "r²SCAN single point (6 atoms, 640 k-points): 26 s on 4 vCPUs (AMD EPYC).", "Together these used 12 vCPU-minutes."]}}